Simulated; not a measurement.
{"formula": "Pd5SbSe", "space_group": "P4/mmm", "property": "Mössbauer parameters", "of": {"nucleus": "121Sb"}, "method": {"name": "r²SCAN", "program": "dft", "known_error": "In our tests its isomer shifts missed 16 measured ones by 0.5 mm/s on average, and its quadrupole couplings missed 83 measured ones of various elements, three of them Sb's, by 10% in the median."}, "notes": ["The parameters are for atoms at rest. Velocities are for the γ ray of 37.13 keV. The coupling is eQVzz, for the ground level's tabulated quadrupole moment Q of −543 mb (Stone, IAEA, INDC(NDS)-0833, 2021).", "The isomer shift is against InSb, from the density at the nucleus by a straight line that is fitted to the measured shifts of 16 sites. In our tests that line put InSb itself at +0.47 mm/s, and not at zero. How well it ranks similar crystals hasn't been tested.", "Spin–orbit coupling is left out, which can move the gradients at and beside Sb. In our tests it moved some heavy elements' by next to nothing, and Bi's in Bi₂Se₃ by over half."], "values": {"sites": {"Sb": {"isomer_shift_mm_per_s": 1.03, "quadrupole_coupling_mm_per_s": 0.99, "Vzz_1e21_V_per_m2": -2.26, "asymmetry": 0, "Vzz_axis": "along c"}}}, "structure": {"cell": {"a": 4.146, "c": 6.866}, "sites": [["Pd", "1a", 0, 0, 0], ["Pd", "4i", 0, 0.5, 0.277], ["Sb", "1c", 0.5, 0.5, 0], ["Se", "1b", 0, 0, 0.5]], "relaxed_in": "r²SCAN", "starting_structure": "a calculated one from the Alexandria database"}, "ground_state": {"method": "r²SCAN", "program": "dft", "energy_above_hull_meV_per_atom": 79, "magnetic_order": "none"}, "notes_on_the_results": {"notes": ["By Löwdin's projections, Sb's valence shell holds 1.60 s and 3.25 p electrons, of which the p orbital along the axis of Vzz holds 1.10 electrons, and the two across it 1.07 each on average. These counts move charge from anions to cations, so they compare only between sites with like neighbours, and to about 0.03 electron. In our tests an imbalance of under 0.2 electron followed the gradient poorly. In a few test crystals an s electron was worth about −19 mm/s of shift, and a p electron +1."]}, "run_times": {"this_property": ["r²SCAN single point with electric field gradients (7 atoms, 3,200 k-points): 16 s on 16 vCPUs (AMD EPYC).", "r²SCAN single point with electric field gradients (7 atoms, 1,536 k-points): 22 s on 4 vCPUs (AMD EPYC).", "r²SCAN single point (7 atoms, 720 k-points): 15 s on 4 vCPUs (AMD EPYC).", "Together these used 6.7 vCPU-minutes."]}}